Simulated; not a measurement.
{"formula": "Na3Ca2TaSe6", "space_group": "C2/m", "property": "effective masses", "method": {"name": "r²SCAN+rVV10 without spin–orbit coupling or phonons, as the bare bands' conductivity masses, averaged over each edge's carriers at 300 K", "program": "The DFT code and BoltzTraP2 26.3.1", "known_error": "In our tests against HSE06 with spin–orbit coupling, r²SCAN's mean masses were 8% off for the electrons of 12 semiconductors and 13% off for the holes of nine, which were mostly too light."}, "notes": ["A carrier's mass is the harmonic mean over directions.", "The distance to the next band is the least at one k-point, among the states within 0.1 eV of the edge.", "Spin–orbit coupling on its heavy atoms can change the masses markedly.", "Coordinates of k are in the reciprocal axes of the conventional cell.", "The remaining notes are on the crystal's structure and ground state.", "The gap in r²SCAN+rVV10 is typically 20 to 30% too narrow, by our tests.", "With spin–orbit coupling a gap in r²SCAN+rVV10 is usually too narrow, so it needn't be nearer the real one than the gap without."], "values": {"electron_mass_mₑ": 1.0, "electron_masses_by_direction_mₑ": {"at 4° from a": 0.87, "along b": 0.99, "at 4° from the normal to the ab plane": 1.2}, "electron_density_of_states_mass_mₑ": 1.7, "effective_density_of_conduction_states_at_300_K_per_cm3": 5.8e+19, "conduction_bottom_at": "zone-boundary point k = (0.5, 0.5, −0.5)", "distance_to_the_next_conduction_band_eV": 0.18, "hole_mass_mₑ": 0.78, "hole_masses_by_direction_mₑ": {"along a": 0.54, "along b": 0.63, "normal to the ab plane": 2.4}, "hole_density_of_states_mass_mₑ": 1.3, "effective_density_of_valence_states_at_300_K_per_cm3": 3.6e+19, "valence_top_at": "Γ", "distance_to_the_next_valence_band_eV": 0.0}, "structure": {"cell": {"a": 7.037, "b": 12.189, "c": 7.167, "beta": 109.35}, "sites": [["Na", "2a", 0, 0, 0], ["Na", "4g", 0, 0.3284, 0], ["Ca", "4h", 0, 0.1663, 0.5], ["Ta", "2d", 0, 0.5, 0.5], ["Se", "4i", 0.276, 0, 0.7246], ["Se", "8j", 0.2269, 0.3488, 0.7273]], "relaxed_in": "r²SCAN+rVV10", "starting_structure": "a calculated one from the Alexandria database"}, "ground_state": {"method": "r²SCAN+rVV10", "program": "dft", "energy_above_hull_meV_per_atom": 16, "magnetic_order": "none"}, "run_times": {"this_property": ["r²SCAN+rVV10 single point with band energies, 6 runs (12 atoms, 36 k-points): from 9 s (bands at 262 k-points) to 27 s (bands at 320 k-points) on 16 vCPUs, summing to 2.0 min.", "BoltzTraP2, band interpolation and Boltzmann transport (12 atoms, 6 bands, 697 irreducible k-points): 34 s on 4 vCPUs (AMD EPYC).", "Together these used 34 vCPU-minutes."]}}